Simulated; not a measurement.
{"formula": "ZrPd5Ge", "space_group": "P4/mmm", "property": "Bader charges", "method": {"name": "r²SCAN, with Bader's analysis of the density", "program": "our DFT code", "known_error": "In our tests on over 100 crystals, our DFT code's and VASP's mean charges of an element differed by 0.01 e in the median, and by about 0.3 e at most, in perchlorates, where our DFT code's match a calculation with all the electrons."}, "notes": ["Sites are numbered by element in the order of the structure's list, and are given only where an element's atoms differ by 0.05 e or more.", "A Bader charge is not an oxidation state: in a salt it's usually smaller, and in an alloy it also counts how the atoms share the space.", "Our own script averages the atoms' charges, and gives any maximum of the density on a bond between two like atoms of a non-metal or metalloid to those atoms.", "Electrons between the atoms, as in an electride, count as an atom's unless the density has a maximum there."], "structure": {"cell": {"a": 4.023, "c": 6.977}, "sites": [["Zr", "1a", 0, 0, 0], ["Pd", "1c", 0.5, 0.5, 0], ["Pd", "4i", 0, 0.5, 0.2834], ["Ge", "1d", 0.5, 0.5, 0.5]], "relaxed_in": "r²SCAN", "starting_structure": "a calculated one from the Alexandria database"}, "values": {"mean_charges_e": {"Zr": 1.84, "Pd": -0.45, "Ge": 0.43}, "charges_of_unlike_sites_e": {"Pd1": -0.56, "Pd2": -0.43}, "mean_basin_volumes_Å3": {"Zr": 12.4, "Pd": 17.5, "Ge": 13.2}}, "ground_state": {"method": "r²SCAN", "program": "our DFT code", "energy_above_hull_meV_per_atom": 0, "magnetic_order": "none"}, "run_times": {"this_property": ["Our DFT code, r²SCAN single point with Bader charges (7 atoms, 720 k-points): 20 s on 4 vCPUs (AMD EPYC)."]}}